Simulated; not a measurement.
{"formula": "MgPt3O6", "space_group": "Cmmm", "property": "point defect", "of": {"defect": "interstitial H"}, "method": {"name": "r²SCAN supercell at one k-point, searched from several starting structures in PBEsol, corrected for its size, and set against HSE06's band edges", "program": "VASP 6.6.1, with our DFT code for the band edges and the permittivity, and pydefect 0.10.1 for the correction", "known_error": "Hydrogen's levels were 0.07 eV from measured ones on average in eight semiconductors; formation energies were 0.5 eV off for Schottky and Frenkel pairs, nearly all in halides, and a like calculation of neutral oxygen vacancies was 0.8 eV off."}, "notes": ["Charges from +1 to −1 were calculated, in a supercell of 80 atoms whose images lie 9.5 Å apart. There, at one k-point, VASP relaxed 14 defect structures with PBEsol, and then, with r²SCAN, the best at each charge that the defect held. A relaxation stops, often at its first step in the second functional, once it is predicted to gain under 4 meV more in the first or 8 meV in the second, and that gain is counted. One that runs out of steps may have up to 50 meV left. The size correction (after Kumagai and Oba) uses a static permittivity of 12.2 to 18.6 by axis.", "This method can miss carriers that trap themselves on low-spin Co in its oxides, so it may miss one on Pt here, and a shallow level may in truth be deep.", "Steam and hydrogen's other gaseous compounds are counted only as solids at 0 K, so in a crystal that hydrogen reduces easily the true formation energy is higher.", "Only a few of its possible places were calculated, so a lower one may have been missed. Only the nearest neighbours are listed, so longer bonds may be left out."], "caution": "Some of these results are doubtful; see the notes after them.", "structure": {"cell": {"a": 7.094, "b": 9.909, "c": 3.187}, "sites": [["Mg", "2a", 0, 0, 0], ["Pt", "2b", 0.5, 0, 0], ["Pt", "4f", 0.25, 0.25, 0.5], ["O", "4j", 0, 0.1482, 0.5], ["O", "8p", 0.2129, 0.3727, 0]], "relaxed_in": "r²SCAN", "starting_structure": "a calculated one from the Materials Project"}, "values": {"host_band_gap_eV": 1.33, "stable_charges": [1, 0], "transition_levels": [{"charges": "+1/0", "above_valence_band_eV": 1.2, "below_conduction_band_eV": 0.13, "kind": "shallow donor"}], "formation_energy_with_fermi_level_at_valence_band_top_eV": {"+1": 0.65, "0": 1.85}, "formation_energy_with_fermi_level_in_mid_gap_eV": 1.32, "growth_for_these_energies": {"chemical_potentials_from_elements_at_0_K_eV": {"H": -1.16}, "in_equilibrium_with": ["elemental Pt", "solid Mg(OH)₂ from the Materials Project", "solid Mg₆PtO₈ from our own calculations"]}}, "ground_state": {"method": "r²SCAN", "program": "our DFT code", "energy_above_hull_meV_per_atom": 0, "magnetic_order": "none"}, "notes_on_the_results": {"notes": ["Aligned by the mean electrostatic potential, HSE06's valence-band top lies 0.43 eV below r²SCAN's, and its conduction-band bottom 0.41 eV above r²SCAN's, whose gap is 0.49 eV with the supercell's settings. These values leave out spin–orbit coupling, which narrows the ground state's gap by 0.04 eV. Unless it is said below, a deep level stays put while those edges move, so its depth changes by that edge's shift.", "The level (+1/0) is shallow: no deeper state of its electron was found by a search that began in PBEsol, and a hydrogen-like model with a calculated band mass of 1.9 free-electron masses binds it by roughly 0.13 eV.", "At a charge of +1, it has 2 Pt at 1.69 Å.", "By these energies the crystal can't form from O₂ at 1000 K and 1 bar (−1.10 eV for O), so the growth that needs the least of that gas is taken, whether or not it is the best. From H₂ gas at 1000 K and 1 bar, whatever else that would form, H⁺ costs 0.20 eV with the Fermi level at the valence-band top.", "With the Fermi level at the valence-band top, the formation energy is 3.32 eV at a charge of −1. By these runs that charge is never stable, and in a larger cell the defect may not keep it.", "The remaining notes are on the crystal's structure and ground state.", "In our tests on compounds of Rh, Ir, Pd, Pt or Au with oxygen or a halogen, so narrow a gap in r²SCAN was typically 45 to 65% narrower than HSE06's, which may itself be too wide."]}, "run_times": {"this_property": ["Our DFT code, r²SCAN single point (10 atoms, 105 k-points): 5 s on 4 vCPUs (Intel Xeon).", "Our DFT code, HSE06 single point with band energies (10 atoms, 150 k-points, bands at 5 k-points): 49 s on 16 vCPUs (Intel Xeon).", "Our DFT code, r²SCAN single point with band energies (10 atoms, 150 k-points, bands at 4 k-points): 10 s on 4 vCPUs (Intel Xeon).", "Our DFT code, r²SCAN DFPT Γ-point phonons, permittivity and Born charges with their ground state (10 atoms, 336 k-points, 1,344-point k-mesh for the field's response in a reduced basis): 13 min on 16 vCPUs (Intel Xeon).", "pydefect, finite-size charge corrections, 14 runs: 2 to 3 s each on 4 vCPUs (AMD EPYC), summing to 29 s.", "Its runs, timed or not, include those on the perfect crystal, and any on an element, but not those behind its hull of competing phases."]}}